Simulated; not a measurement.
{"formula": "C10H9ClN2O", "space_group": "P-1", "property": "orbital make-up of the electronic states", "method": {"name": "r²SCAN+rVV10, with Löwdin's projections of the states", "program": "our DFT code", "known_error": "In our tests on 61 crystals, our DFT code and VASP agreed within 0.05 eV on a centre and 1 point on a share nine times in ten, but another choice of orbitals often changes a share by 10 to 60% of itself, and typically moves a centre by 0.1 eV, or by 0.3 for an early metal's d and 0.7 for a metal's p."}, "notes": ["Our DFT code projects the states on free atoms' orbitals, made orthogonal by Löwdin's method, and our own script averages over energy, so counts and shares are approximate.", "A shell's centre is the mean energy of the middle 80% of its filled states, over all its element's atoms, and its marks are the means around their 10% and 90% points. Its count includes its share of the bonds, so a formally empty shell has one too.", "Energies are from the valence-band top, and states are counted down to −12 eV. A shell may have gaps between its marks, so its centre is a mean and needn't be a level. Weight in a distant band can pull a mark far out, and the centre too.", "The shares of the highest filled and the lowest empty state are means over any states that are degenerate with them. Those within 0.3 eV can differ, since a flatter band nearby can outweigh that state.", "The rest of the states lies in shells that aren't named, such as most elements' outer s, or in no orbital, as between the atoms.", "The remaining notes are on the crystal's structure and ground state.", "In a crystal of molecules, the gap in r²SCAN+rVV10 was typically 35 to 45% narrower than by G₀W₀ in our tests."], "caution": "Some of these results are doubtful; see the notes after them.", "values": {"filled_shells": {"C 2p": {"electrons_per_atom": 2.7, "centre_eV": -5.28, "lower_mark_eV": -9.6, "upper_mark_eV": -1.2}, "H 1s": {"electrons_per_atom": 0.6, "centre_eV": -6.27, "lower_mark_eV": -10.2, "upper_mark_eV": -3.9}, "O 2p": {"electrons_per_atom": 4.7, "centre_eV": -3.47, "lower_mark_eV": -7.3, "upper_mark_eV": -0.7}, "N 2p": {"electrons_per_atom": 3.3, "centre_eV": -6.29, "lower_mark_eV": -10.6, "upper_mark_eV": -0.7}, "Cl 3p": {"electrons_per_atom": 5.1, "centre_eV": -3.6, "lower_mark_eV": -7.0, "upper_mark_eV": -1.9}}, "shares_within_0.3_eV_of_the_valence_band_top_percent": {"C 2p": 43, "N 2p": 30, "O 2p": 19, "Cl 3p": 6, "H 1s": 1, "the rest": 2}, "shares_within_0.3_eV_of_the_conduction_band_bottom_percent": {"C 2p": 78, "N 2p": 6, "O 2p": 5, "H 1s": 4, "Cl 3p": 1, "the rest": 6}, "shares_of_the_highest_filled_state_percent": {"C 2p": 51, "N 2p": 24, "O 2p": 13, "Cl 3p": 10, "the rest": 2}, "shares_of_the_lowest_empty_state_percent": {"C 2p": 83, "N 2p": 5, "H 1s": 2, "O 2p": 2, "the rest": 8}}, "structure": {"cell": {"a": 5.797, "b": 7.264, "c": 11.185, "alpha": 103.98, "beta": 96.09, "gamma": 101.19}, "sites": [["C", "2i", 0.0157, 0.2854, 0.047], ["C", "2i", 0.0114, 0.9117, 0.2013], ["C", "2i", 0.0265, 0.4496, 0.641], ["C", "2i", 0.1459, 0.583, 0.7558], ["C", "2i", 0.2017, 0.2122, 0.8634], ["C", "2i", 0.2123, 0.5887, 0.3542], ["C", "2i", 0.2148, 0.3111, 0.9874], ["C", "2i", 0.1985, 0.8386, 0.0197], ["C", "2i", 0.2118, 0.9366, 0.1441], ["C", "2i", 0.4141, 0.7143, 0.4498], ["H", "2i", 0.1101, 0.389, 0.5642], ["H", "2i", 0.3574, 0.2317, 0.8181], ["H", "2i", 0.3524, 0.8586, 0.9737], ["H", "2i", 0.3823, 0.4047, 0.0379], ["H", "2i", 0.3516, 0.769, 0.5372], ["H", "2i", 0.3765, 0.0368, 0.1944], ["H", "2i", 0.4023, 0.4363, 0.2294], ["H", "2i", 0.5013, 0.8383, 0.419], ["H", "2i", 0.5492, 0.6345, 0.4679], ["O", "2i", 0.3625, 0.6579, 0.7946], ["N", "2i", 0.034, 0.381, 0.1737], ["N", "2i", 0.2509, 0.493, 0.2407], ["Cl", "2i", 0.0262, 0.0391, 0.3562]], "relaxed_in": "r²SCAN+rVV10", "starting_structure": "a measured one from the Crystallography Open Database"}, "ground_state": {"method": "r²SCAN+rVV10", "program": "our DFT code", "energy_above_hull_meV_per_atom": 279, "magnetic_order": "none"}, "notes_on_the_results": {"notes": ["What a shell has below the lowest energy that is counted, as in the 2s bands of N, O and F, is left out, so its count can be short. That limit may run through a band here, so the marks and centres of H 1s and N 2p may depend on it.", "The remaining notes are on the crystal's structure and ground state.", "Its volume ends 8% smaller than in the measured structure from which it began. The calculation leaves out thermal and zero-point expansion."]}, "run_times": {"this_property": ["Our DFT code, r²SCAN+rVV10 single point with density of states (46 atoms, 60 k-points, 480-point k-mesh for the density of states): 97 s on 16 vCPUs (AMD EPYC)."]}}